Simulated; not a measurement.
{"property": "formation energy and charge levels of a defect in a 2D semiconductor or insulator", "host": "monolayer MoS₂ (2H)", "formula": "MoS2", "defect": "Pt on a site of Mo beside an adatom of H", "symbol": "Pt_Mo–H_ad", "series": ["Atoms on a site of Mo, beside an adatom of H, in monolayer MoS₂, with what is put in changing", "Monolayers with Pt on the site of a cation beside H as an adatom, with the host changing"], "method": "Plane-wave PAW DFT in our DFT code, on a free-standing monolayer that repeats only in its plane, with no symmetry and no vibrations. r²SCAN+rVV10 made 111 rough relaxations in a cell of 48 sites at one k-point, from different sites, remade bonds, random moves and net spins, and from the lowest neutral shapes among 120 relaxations in the learned potential PET-MAD and in another. r²SCAN+rVV10 relaxed the lowest few at each charge in the main cell of 108 sites at Γ, and HSE06, which has no dispersion here, relaxed the lowest few of those, and each charge's shape at the next. r²SCAN+rVV10 also tried HSE06's lowest. rev-vdW-DF2 relaxed only r²SCAN+rVV10's lowest, or failing that HSE06's. Each of these three functionals has its own lattice, which is held. Forces were brought under 0.025 eV/Å. The charges from −2 to +2 were tried. The screened hybrid is a single point on HSE06's structure. It is r²SCAN with a share of exact exchange that follows the sheet's calculated screening, from 6% at short range to 100% at long range. Spin–orbit coupling is only in the values that name it, which are single points with any moment along the normal. Each listed charge's lowest state in the main cell was tested by our DFT code's search for lower electronic states. A charged cell is corrected to a lone defect by our own form of the dielectric-slab correction (after Komsa and others, Phys. Rev. X 4, 031044), with r²SCAN+rVV10's static polarisabilities and the far atoms' potentials. The large cell has 243 sites.", "lab_check_and_known_error": "This kind missed its lab check for levels, sites and ionisation energies, and passed it for the type of doping. The levels were measured by tunnelling in Mo and W dichalcogenides on substrates, while these sheets are free, and are themselves uncertain by 0.1 to 0.35 eV. With spin–orbit shifts added, HSE06's one-electron levels missed 21 measured depths by 0.30 eV on average (14% of the gap, against a mark of 10%), mostly by being shallower, and ordered 87% of clearly different pairs rightly. Its charge transition levels missed 12 by 0.29 eV (15%), the screened hybrid's by 0.27 (14%), and both ordered only 55% rightly. HSE06 had the measured type of doping in 24 of 26 cases, and the site, shape or spin in 10 of 14, some of them measured on thicker crystals, and two hosts' ionisation energies missed by 3% on average. Before doubtful measurements were set aside those were 25 of 29, 10 of 15 and, for three hosts, 6%. No formation energy was checked against a measurement. In r²SCAN+rVV10, and mostly in Mo and W dichalcogenides, a cell about twice as large moved formation energies and levels by 0.02 eV on average (under 1% of the mean energy or gap), though a shallow carrier's can move by 0.2. In that functional VASP repeated 49 formation energies to 0.02 eV on average (0.7% of their mean size), and 99 levels to under 0.01 eV (0.3% of the gap). In 59 cases from across this kind, a search with three times the starts found an HSE06 state that was over 0.1 eV lower (4% of a typical gap) at 10 of 195 charges, by up to 0.85 eV, though at none in a Mo or W dichalcogenide.", "definitions": "A defect counts as named while its guests stay near their sites and no other atom leaves its own by most of a bond. Other defects of the same atoms, such as swaps, weren't searched in full. Charge transition levels are thermodynamic, between the lowest shapes and spins found at each charge, and include the weakly screened energy of charging a sheet in vacuum. Of the band gaps, only the screened hybrid's and G₀W₀'s have that energy too, so a level just beyond another method's edge (a negative depth) can be inside a free sheet's gap. The screened hybrid's depths can be a few tenths of an eV too large, as its gap is mostly wider than G₀W₀'s and lacks spin–orbit coupling. A substrate or a dielectric would narrow the gap, and make donors and acceptors shallower. A carrier spreads over the cell if its mean weight on the outer half of the atoms is over 60% of that on all. A charge that is only such a carrier isn't counted, and a method that doesn't hold a charge has no value for its levels. A defect that is positive at mid-gap acts as a donor, and one that is negative as an acceptor, while a neutral one may still be a deep trap. There two charges are given where a level lies within 0.1 eV, and a neutral defect's spread carrier counts as given up. The screening length is 2π times the in-plane polarisability. One-electron levels are Kohn–Sham eigenvalues above that method's valence band, aligned by the far atoms with no charge correction. They're among the ten bands on either side of the last filled one, less those that spread over the cell. Without spin or spin–orbit coupling each holds two electrons. HSE06's solid reservoirs have r²SCAN+rVV10's cells, which are scaled to its own minimum unless they hold layers, chains or molecules. In a limit that is rich in one of the host's elements, the monolayer sets the other's, and no further compound is considered. A method in which the monolayer is unstable against its elements has no such limits. Heights count from the bent sheet, and nearest atoms are in Å from the defect's middle, with z along the normal. Moments are Hirshfeld's. A small v is a vacancy.", "notes": ["HSE06 suits metals poorly, so its formation energies that rest on metallic Pt are less sure, though the levels don't rest on that. In HSE06, r²SCAN+rVV10 and rev-vdW-DF2 that metal has a cohesion of about 4.9, 6.1 and 5.9 eV an atom.", "Pt_Mo–H_ad(+1) has another spin within 0.05 eV in HSE06, so its spin is undecided.", "Pt_Mo–H_ad(+1) has opposed moments in HSE06, which favours them, so it may be a broken-symmetry stand-in for the true spin state. Its largest moment is 0.5 μB there, and 0.4 in r²SCAN+rVV10.", "In r²SCAN+rVV10 the level to the charge -2 lies well inside the conduction band, and isn't listed."], "host_values": {"lattice_constants_Å": {"HSE06": [3.15], "r²SCAN+rVV10": [3.172], "rev-vdW-DF2": [3.17]}, "bonds_in_HSE06_Å": {"Mo–S": [2.39]}, "band_gap_eV": {"HSE06": 2.22, "screened hybrid": 2.75, "r²SCAN+rVV10": 1.77, "rev-vdW-DF2": 1.73, "r²SCAN+rVV10 with spin–orbit coupling": 1.73, "G₀W₀ from r²SCAN, on HSE06's structure": 2.49}, "valence_band_from_the_vacuum_eV": {"HSE06": -6.38, "screened hybrid": -6.66, "r²SCAN+rVV10": -6.16, "rev-vdW-DF2": -6.16, "r²SCAN+rVV10 with spin–orbit coupling": -6.12}, "static_screening_length_in_r²SCAN+rVV10_Å": 42.2, "formation_energy_eV_per_formula_unit": {"HSE06": -2.92, "r²SCAN+rVV10": -2.78, "rev-vdW-DF2": -2.68}}, "formation_energy_when_neutral_eV": {"from fcc Pt, H₂ gas and bcc Mo": {"HSE06": 4.44, "r²SCAN+rVV10": 4.41, "rev-vdW-DF2": 4.41, "r²SCAN+rVV10 in the large cell": 4.41}, "on the two limits": "They are lower bounds, since a guest's own compounds with the host's elements may form first, which can raise them by several eV.", "Mo-rich, with Pt from fcc Pt and H from H₂ gas": {"HSE06": 4.44, "r²SCAN+rVV10": 4.41, "rev-vdW-DF2": 4.41}, "S-rich, with Pt from fcc Pt and H from H₂ gas": {"HSE06": 1.52, "r²SCAN+rVV10": 1.63, "rev-vdW-DF2": 1.73}}, "energy_to_part_it_into_its_two_neutral_defects_eV": {"HSE06": 2.25, "r²SCAN+rVV10": 2.13, "rev-vdW-DF2": 2.09}, "charge_with_the_Fermi_level_at_mid_gap": {"HSE06": "0", "screened hybrid": "0", "r²SCAN+rVV10": "0", "rev-vdW-DF2": "0"}, "charges_stable_within_the_gap": {"HSE06": [1, 0, -1], "screened hybrid": [1, 0, -1]}, "charge_transition_levels": [{"transition": "(+2/+1)", "from_the_vacuum_eV": {"HSE06": -6.74, "screened hybrid": -6.73, "r²SCAN+rVV10": -6.75, "rev-vdW-DF2": -6.74, "r²SCAN+rVV10 with spin–orbit coupling": -6.75, "r²SCAN+rVV10 in the large cell": -6.76}, "above_the_valence_band_eV": {"HSE06": -0.37, "screened hybrid": -0.07, "r²SCAN+rVV10": -0.59, "rev-vdW-DF2": -0.58, "r²SCAN+rVV10 with spin–orbit coupling": -0.63, "r²SCAN+rVV10 in the large cell": -0.6}, "below_the_conduction_band_eV": {"HSE06": 2.59, "screened hybrid": 2.82, "r²SCAN+rVV10": 2.36, "rev-vdW-DF2": 2.3, "r²SCAN+rVV10 with spin–orbit coupling": 2.36, "r²SCAN+rVV10 in the large cell": 2.37}}, {"transition": "(+1/0)", "from_the_vacuum_eV": {"HSE06": -5.68, "screened hybrid": -5.67, "r²SCAN+rVV10": -5.7, "rev-vdW-DF2": -5.77, "r²SCAN+rVV10 with spin–orbit coupling": -5.7, "r²SCAN+rVV10 in the large cell": -5.7}, "above_the_valence_band_eV": {"HSE06": 0.69, "screened hybrid": 0.99, "r²SCAN+rVV10": 0.46, "rev-vdW-DF2": 0.39, "r²SCAN+rVV10 with spin–orbit coupling": 0.42, "r²SCAN+rVV10 in the large cell": 0.46}, "below_the_conduction_band_eV": {"HSE06": 1.53, "screened hybrid": 1.76, "r²SCAN+rVV10": 1.31, "rev-vdW-DF2": 1.34, "r²SCAN+rVV10 with spin–orbit coupling": 1.31, "r²SCAN+rVV10 in the large cell": 1.3}}, {"transition": "(0/-1)", "from_the_vacuum_eV": {"HSE06": -4.79, "screened hybrid": -4.78, "r²SCAN+rVV10": -4.82, "rev-vdW-DF2": -4.86, "r²SCAN+rVV10 with spin–orbit coupling": -4.82, "r²SCAN+rVV10 in the large cell": -4.8}, "above_the_valence_band_eV": {"HSE06": 1.59, "screened hybrid": 1.88, "r²SCAN+rVV10": 1.34, "rev-vdW-DF2": 1.3, "r²SCAN+rVV10 with spin–orbit coupling": 1.3, "r²SCAN+rVV10 in the large cell": 1.36}, "below_the_conduction_band_eV": {"HSE06": 0.64, "screened hybrid": 0.87, "r²SCAN+rVV10": 0.42, "rev-vdW-DF2": 0.43, "r²SCAN+rVV10 with spin–orbit coupling": 0.42, "r²SCAN+rVV10 in the large cell": 0.41}}], "agreement_of_the_methods": "HSE06, r²SCAN+rVV10 and rev-vdW-DF2 agree on the sign of the formation energy from the elements, and span 0.03 eV, or 1% of the largest. HSE06, screened hybrid, r²SCAN+rVV10 and rev-vdW-DF2 agree on its charge at mid-gap. From the vacuum, the 4 functionals' (+2/+1) levels span 0.02 eV, or 1% of HSE06's gap. From the vacuum, the 4 functionals' (+1/0) levels span 0.10 eV, or 5% of HSE06's gap. From the vacuum, the 4 functionals' (0/-1) levels span 0.08 eV, or 4% of HSE06's gap.", "states": [{"charge": 2, "method": "HSE06", "net_spin_μB": 1, "structure": "One Pt lies 0.21 Å along the normal and 0.44 Å sideways from a site of Mo, with 5 S at 2.31, 2.33 (×2), 2.38 and 2.43 Å and 4 Mo at 2.83, 2.90, 3.07 and 3.40 Å. From it, that site's other neighbours are 1 S at 3.17 Å. One H lies 1.18 Å beyond the sheet's outer plane of atoms, leaning from its nearest atom, with 1 S at 1.35 Å. The Pt and the H are 4.51 Å apart.", "largest_moments_μB": ["Mo 0.45", "Mo 0.35", "Pt 0.05"], "Bader_charges_e": ["Pt +0.15", "H +0.04"], "one_electron_levels_in_the_gap_eV": {"HSE06": ["0.04: up, filled, 65% on Mo, 32% on S", "1.13: up, empty, 56% on Mo, 34% on S, 10% on Pt", "1.56: up, empty, 51% on Mo, 37% on S, 12% on Pt", "2.06: up, empty, 75% on Mo, 22% on S", "2.21: up, empty, 60% on S, 25% on Pt, 14% on Mo", "1.06: down, empty, 58% on Mo, 35% on S, 7% on Pt", "1.29: down, empty, 62% on Mo, 31% on S, 7% on Pt", "1.66: down, empty, 46% on Mo, 39% on S, 15% on Pt"], "r²SCAN+rVV10 with spin–orbit coupling": ["0.03: filled", "0.53: empty", "0.59: empty", "0.74: empty", "1.07: empty", "1.14: empty", "1.53: empty", "1.61 (×2): empty", "1.65: empty"]}, "charge_correction_eV": 3.07, "nearest_atoms": ["Pt 1.41 0.91 -0.20", "H -1.41 -0.91 2.82", "S -0.58 -0.45 1.85", "S -0.39 -0.35 -1.25", "S 2.62 -0.33 1.44", "S 1.12 2.64 -1.71", "S 1.16 2.51 1.47", "S 2.74 -0.40 -1.61", "S -3.68 -0.35 1.63", "S -2.10 -3.16 1.65", "Mo 2.71 3.42 -0.09", "Mo 4.29 0.56 -0.06", "Mo -0.43 3.36 -0.03", "Mo -2.07 0.54 0.14", "Mo -0.50 -2.26 0.16", "Mo 2.70 -2.23 0.00", "S 4.30 2.42 -1.61", "S -2.00 2.42 1.59", "S 1.16 -3.13 1.62", "S 4.26 2.41 1.48"], "next_states_found": [{"higher_by_eV": {"HSE06": 0.23}, "net_spin_μB": 1, "structure": "One Pt lies 0.22 Å along the normal and 0.45 Å sideways from a site of Mo, with 5 S at 2.31, 2.33 (×2), 2.39 and 2.42 Å and 4 Mo at 2.83, 2.90, 3.08 and 3.40 Å. From it, that site's other neighbours are 1 S at 3.48 Å. One H lies 1.91 Å along the normal and 0.92 Å sideways from a site of Mo, with 1 S at 1.34 Å. The sheet bends by 0.1 Å across the cell. The Pt and the H are 2.57 Å apart."}]}, {"charge": 1, "method": "HSE06", "net_spin_μB": 0, "structure": "One Pt lies 0.22 Å along the normal and 0.53 Å sideways from a site of Mo, with 5 S at 2.32 (×2), 2.34 (×2) and 2.45 Å and 4 Mo at 2.79 (×2) and 3.29 (×2) Å. From it, that site's other neighbours are 1 S at 3.20 Å. One H lies 1.16 Å beyond the sheet's outer plane of atoms, leaning from its nearest atom, with 1 S at 1.35 Å. The Pt and the H are 4.54 Å apart.", "largest_moments_μB": ["Mo 0.46", "Mo -0.46", "Mo -0.30", "Mo 0.30"], "Bader_charges_e": ["Pt +0.19", "H +0.02"], "one_electron_levels_in_the_gap_eV": {"HSE06": ["0.27: up, filled, 58% on Mo, 35% on S, 7% on Pt", "1.41: up, empty, 62% on Mo, 32% on S, 6% on Pt", "1.78: up, empty, 52% on Mo, 36% on S, 12% on Pt", "0.27: down, filled, 58% on Mo, 35% on S, 7% on Pt", "1.42: down, empty, 62% on Mo, 32% on S, 6% on Pt", "1.78: down, empty, 52% on Mo, 36% on S, 12% on Pt"], "r²SCAN+rVV10 with spin–orbit coupling": ["0.26 (×2): filled", "0.87 (×2): empty", "1.28 (×2): empty"]}, "charge_correction_eV": 0.79, "nearest_atoms": ["Pt 1.47 0.85 -0.22", "H -1.47 -0.85 2.80", "S -0.67 -0.39 1.81", "S -0.47 -0.27 -1.21", "S 0.99 2.59 -1.67", "S 2.73 -0.44 -1.67", "S 1.00 2.44 1.44", "S 2.61 -0.35 1.44", "S -2.19 -3.12 1.65", "S -3.80 -0.33 1.65", "Mo 2.59 3.40 -0.08", "Mo 4.24 0.54 -0.08", "Mo -0.60 -2.21 0.15", "Mo -2.22 0.59 0.15", "Mo -0.62 3.39 -0.02", "Mo 2.63 -2.23 -0.02", "S 4.19 2.42 -1.61", "S 4.16 2.40 1.47", "S 1.06 -3.09 1.59", "S -2.15 2.47 1.59"], "next_states_found": [{"higher_by_eV": {"HSE06": 0.02}, "net_spin_μB": 2, "structure": "One Pt lies 0.23 Å along the normal and 0.51 Å sideways from a site of Mo, with 5 S at 2.31 (×2), 2.34 (×2) and 2.44 Å and 4 Mo at 2.80 (×2) and 3.30 (×2) Å. From it, that site's other neighbours are 1 S at 3.19 Å. One H lies 1.17 Å beyond the sheet's outer plane of atoms, leaning from its nearest atom, with 1 S at 1.35 Å. The Pt and the H are 4.54 Å apart."}, {"higher_by_eV": {"HSE06": 0.1}, "net_spin_μB": 0, "structure": "One Pt lies 0.20 Å along the normal and 0.50 Å sideways from a site of Mo, with 5 S at 2.32 (×3), 2.36 and 2.43 Å and 3 Mo at 2.79, 2.89 and 3.03 Å. From it, that site's other neighbours are 1 S at 3.16 Å. One H lies 1.15 Å beyond the sheet's outer plane of atoms, leaning from its nearest atom, with 1 S at 1.35 Å. The Pt and the H are 4.50 Å apart."}]}, {"charge": 0, "method": "HSE06", "net_spin_μB": 1, "structure": "One Pt lies 0.22 Å along the normal and 0.57 Å sideways from a site of Mo, with 5 S at 2.31 (×2), 2.33 (×2) and 2.44 Å and 4 Mo at 2.75, 2.79, 3.24 and 3.42 Å. From it, that site's other neighbours are 1 S at 3.19 Å. One H lies 1.14 Å beyond the sheet's outer plane of atoms, leaning from its nearest atom, with 1 S at 1.35 Å. The Pt and the H are 4.53 Å apart.", "largest_moments_μB": ["Mo 0.43", "Mo 0.27", "Mo 0.12", "Mo -0.10", "Pt 0.08", "S 0.07", "S 0.05"], "Bader_charges_e": ["Pt +0.21", "H +0.00"], "one_electron_levels_in_the_gap_eV": {"HSE06": ["0.41: up, filled, 59% on Mo, 35% on S, 6% on Pt", "0.72: up, filled, 60% on Mo, 33% on S, 7% on Pt", "1.92: up, empty, 52% on Mo, 37% on S, 11% on Pt", "0.65: down, filled, 62% on Mo, 33% on S, 5% on Pt", "1.58: down, empty, 61% on Mo, 32% on S, 7% on Pt", "2.06: down, empty, 47% on Mo, 39% on S, 13% on Pt"], "r²SCAN+rVV10 with spin–orbit coupling": ["0.40: filled", "0.64: filled", "0.68: filled", "1.02: empty", "1.42: empty", "1.52: empty"]}, "nearest_atoms": ["Pt 1.50 0.80 -0.23", "H -1.50 -0.80 2.77", "S -0.70 -0.33 1.78", "S -0.49 -0.22 -1.21", "S 0.92 2.37 1.40", "S 0.91 2.54 -1.64", "S 2.75 -0.46 -1.70", "S 2.63 -0.37 1.44", "S -3.84 -0.31 1.64", "S -2.22 -3.10 1.64", "Mo 4.23 0.53 -0.09", "Mo 2.53 3.39 -0.08", "Mo -0.64 -2.18 0.13", "Mo -2.27 0.65 0.14", "Mo 2.61 -2.23 -0.04", "Mo -0.73 3.39 -0.01", "S 4.14 2.42 -1.61", "S 4.11 2.39 1.46", "S -2.23 2.50 1.61", "S 1.03 -3.06 1.58"], "next_states_found": [{"higher_by_eV": {"HSE06": 0.23}, "net_spin_μB": 1, "structure": "One Pt lies 0.23 Å along the normal and 0.57 Å sideways from a site of Mo, with 5 S at 2.31 (×2), 2.34 (×2) and 2.42 Å and 4 Mo at 2.75, 2.79, 3.24 and 3.42 Å. From it, that site's other neighbours are 1 S at 3.50 Å. One H lies 1.80 Å along the normal and 0.83 Å sideways from a site of Mo, with 1 S at 1.34 Å. The sheet bends by 0.1 Å across the cell. The Pt and the H are 2.51 Å apart."}, {"higher_by_eV": {"HSE06": 0.4}, "net_spin_μB": 3, "structure": "One Pt lies 0.22 Å along the normal and 0.54 Å sideways from a site of Mo, with 5 S at 2.31 (×2), 2.33 (×2) and 2.45 Å and 4 Mo at 2.77, 2.81, 3.25 and 3.38 Å. From it, that site's other neighbours are 1 S at 3.23 Å. One H lies 1.17 Å beyond the sheet's outer plane of atoms, leaning from its nearest atom, with 1 S at 1.35 Å. The Pt and the H are 4.57 Å apart."}]}, {"charge": -1, "method": "HSE06", "net_spin_μB": 0, "structure": "One Pt lies 0.23 Å along the normal and 0.61 Å sideways from a site of Mo, with 5 S at 2.31 (×4) and 2.43 Å and 4 Mo at 2.74 (×2) and 3.38 (×2) Å. From it, that site's other neighbours are 1 S at 3.19 Å. One H lies 1.12 Å beyond the sheet's outer plane of atoms, leaning from its nearest atom, with 1 S at 1.35 Å. The Pt and the H are 4.53 Å apart.", "Bader_charges_e": ["Pt +0.23", "H -0.02"], "one_electron_levels_in_the_gap_eV": {"HSE06": ["0.68: filled, 62% on Mo, 33% on S", "0.96: filled, 61% on Mo, 32% on S, 7% on Pt", "2.19: empty, 49% on Mo, 39% on S, 12% on Pt"], "r²SCAN+rVV10 with spin–orbit coupling": ["0.67 (×2): filled", "0.91 (×2): filled", "1.66 (×2): empty"]}, "charge_correction_eV": 0.72, "nearest_atoms": ["Pt 1.47 0.85 -0.25", "H -1.47 -0.85 2.75", "S -0.68 -0.39 1.76", "S -0.46 -0.27 -1.20", "S 0.90 2.38 1.39", "S 2.51 -0.42 1.39", "S 0.88 2.57 -1.68", "S 2.67 -0.52 -1.68", "S -3.84 -0.36 1.64", "S -2.23 -3.15 1.64", "Mo 4.18 0.48 -0.10", "Mo 2.51 3.38 -0.10", "Mo -2.28 0.59 0.14", "Mo -0.62 -2.27 0.13", "Mo -0.75 3.38 -0.03", "Mo 2.55 -2.34 -0.03", "S 4.11 2.37 -1.61", "S 4.07 2.35 1.44", "S -2.24 2.45 1.59", "S 1.00 -3.16 1.59"], "next_states_found": [{"higher_by_eV": {"HSE06": 0.22}, "net_spin_μB": 0, "structure": "One Pt lies 0.25 Å along the normal and 0.62 Å sideways from a site of Mo, with 5 S at 2.30 (×2), 2.33 (×2) and 2.41 Å and 4 Mo at 2.74 (×2) and 3.37 (×2) Å. From it, that site's other neighbours are 1 S at 3.50 Å. One H lies 1.77 Å along the normal and 0.78 Å sideways from a site of Mo, with 1 S at 1.35 Å. The sheet bends by 0.1 Å across the cell. The Pt and the H are 2.49 Å apart."}, {"higher_by_eV": {"HSE06": 0.32}, "net_spin_μB": 2, "structure": "One Pt lies 0.23 Å along the normal and 0.60 Å sideways from a site of Mo, with 5 S at 2.31 (×4) and 2.45 Å and 4 Mo at 2.75 (×2), 3.33 and 3.40 Å. From it, that site's other neighbours are 1 S at 3.23 Å. One H lies 1.15 Å beyond the sheet's outer plane of atoms, leaning from its nearest atom, with 1 S at 1.35 Å. The Pt and the H are 4.57 Å apart."}]}], "lowest_neutral_shapes_of_the_search": [{"method": "r²SCAN+rVV10, roughly, in the small cell", "above_the_lowest_eV": 0.0, "net_spin_μB": 1, "structure": "One Pt lies 0.23 Å along the normal and 0.57 Å sideways from a site of Mo, with 5 S at 2.32 (×2), 2.34 (×2) and 2.45 Å and 4 Mo at 2.75, 2.78, 3.29 and 3.40 Å. From it, that site's other neighbours are 1 S at 3.21 Å. One H lies 1.15 Å beyond the sheet's outer plane of atoms, leaning from its nearest atom, with 1 S at 1.35 Å. The Pt and the H are 4.55 Å apart."}, {"method": "r²SCAN+rVV10, roughly, in the small cell", "above_the_lowest_eV": 0.23, "net_spin_μB": 1, "structure": "One Pt lies 0.24 Å along the normal and 0.58 Å sideways from a site of Mo, with 5 S at 2.32 (×2), 2.35 (×2) and 2.43 Å and 4 Mo at 2.75, 2.78, 3.28 and 3.40 Å. From it, that site's other neighbours are 1 S at 3.51 Å. One H lies 1.74 Å along the normal and 0.84 Å sideways from a site of Mo, with 1 S at 1.35 Å. The Pt and the H are 2.46 Å apart."}, {"method": "r²SCAN+rVV10, roughly, in the small cell", "above_the_lowest_eV": 1.54, "net_spin_μB": 1, "structure": "One Pt lies 0.24 Å along the normal and 0.57 Å sideways from a site of Mo, with 5 S at 2.29 (×2), 2.33, 2.35 and 2.49 Å and 3 Mo at 2.75, 2.84 and 3.22 Å. From it, that site's other neighbours are 1 S at 3.29 Å. One H lies 1.07 Å beyond the sheet's outer plane of atoms, leaning from its nearest atom, with 1 S at 1.36 Å. The Pt and the H are 3.20 Å apart."}], "run_times": ["r²SCAN+rVV10 single point in our DFT code (48 atoms): 16 s on 4 vCPUs (AMD EPYC).", "r²SCAN+rVV10 rough relaxations of the search, up to eight in turn, in our DFT code, 17 runs (49 atoms): 75 to 2,350 s each on 4 vCPUs (AMD EPYC, Intel Xeon).", "relaxations with a learned potential, and not DFT (49 atoms): 11 s on one shared H100.", "relaxations with the learned potential PET-MAD, and not DFT (49 atoms): 177 s on 16 vCPUs (AMD EPYC).", "r²SCAN+rVV10 single point in our DFT code, 6 runs (108 to 109 atoms): 28 to 89 s each on 16 vCPUs (AMD EPYC).", "r²SCAN+rVV10 relaxation in our DFT code, 14 runs (109 atoms): 54 to 440 s each on 16 vCPUs (AMD EPYC, Intel Xeon).", "HSE06 single point in our DFT code (108 atoms): 13 s on one H200.", "HSE06 relaxation in our DFT code, 12 runs (109 atoms): 18 to 33 s each on one H200.", "HSE06 relaxation in our DFT code (109 atoms): 19 s on one H100.", "HSE06 search for a lower electronic state in our DFT code, 4 runs (109 atoms): 42 to 63 s each on one H200.", "r²SCAN+rVV10 search for a lower electronic state in our DFT code, 4 runs (109 atoms): 166 to 249 s each on 16 vCPUs (AMD EPYC).", "screened hybrid single point in our DFT code (108 atoms): 24 s on one H200.", "screened hybrid single point with a search for a lower electronic state in our DFT code, 4 runs (109 atoms): 50 to 113 s each on one H200.", "rev-vdW-DF2 single point in our DFT code (108 atoms): 30 s on 16 vCPUs (AMD EPYC).", "rev-vdW-DF2 relaxation with a search for a lower electronic state in our DFT code, 4 runs (109 atoms): 59 to 229 s each on 16 vCPUs (AMD EPYC).", "r²SCAN+rVV10 spin–orbit single point in our DFT code (108 atoms): 11 s on one H200.", "r²SCAN+rVV10 spin–orbit single point with a search for a lower electronic state in our DFT code, 4 runs (109 atoms): 23 to 44 s each on one H200.", "r²SCAN+rVV10 single point in our DFT code (243 atoms): 13 s on one H100.", "r²SCAN+rVV10 relaxation in our DFT code, 4 runs (244 atoms): 19 to 34 s each on one H200."]}